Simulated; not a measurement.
{"formula": "Li7TaO6", "space_group": "R3", "property": "Raman spectrum", "method": {"name": "harmonic modes at Γ, from force constants, Born charges and Raman tensors by perturbation theory in r²SCAN, with Placzek's formula for a powder's areas at 532 nm and 300 K, off resonance", "program": "The DFT code, with our own scripts for the modes, their symmetries and their areas", "known_error": "In our tests on 40 insulators, half of 110 measured Raman lines were met within 1.4%, and nine in ten within 7%; the line of largest area was the one that is measured strongest in 8 of 10 crystals (whose spectra we took from memory), and no efficiency was set against a measured one."}, "notes": ["Strongest means of largest area. Widths aren't calculated, and a narrow line may stand taller.", "Only a few kinds of bond are examined in naming a mode's motion, so it may also stretch others.", "The values leave out spin–orbit coupling.", "The remaining notes are on the crystal's structure and ground state.", "In a wide-gap oxide of Ti, V, Nb, Ta, Mo or W, the gap in r²SCAN is typically 0 to 15% below the measured edge of absorption, by our tests."], "structure": {"cell": {"a": 5.516, "c": 14.574}, "sites": [["Li", "3a", 0, 0, 0], ["Li", "9b", 0.0059, 0.3893, 0.4619], ["Li", "9b", 0.0163, 0.7291, 0.564], ["Ta", "3a", 0, 0, 0.3475], ["O", "9b", 0.0487, 0.6766, 0.0949], ["O", "9b", 0.0555, 0.3539, 0.932]], "relaxed_in": "r²SCAN", "starting_structure": "a calculated one from the Materials Project"}, "values": {"lines_allowed_by_symmetry": 26, "strongest_line_cm-1": 757, "strongest_line_percent_of_area": 31, "strongest_line_efficiency_1e-9_per_cm_per_sr": 45, "total_efficiency_1e-9_per_cm_per_sr": 150, "lines": [{"frequency_cm-1": 188, "symmetry": "E", "area_percent_of_strongest": 6, "kinetic_energy_and_motion": "O 63%, Li 35%"}, {"frequency_cm-1": 216, "symmetry": "E", "area_percent_of_strongest": 15, "kinetic_energy_and_motion": "Li 44%, Ta 28%, O 28%"}, {"frequency_cm-1": 227, "symmetry": "A", "area_percent_of_strongest": 7, "kinetic_energy_and_motion": "Li 57%, Ta 22%, O 22%"}, {"frequency_cm-1": 265, "symmetry": "E", "area_percent_of_strongest": 6, "kinetic_energy_and_motion": "Li 51%, O 47%"}, {"frequency_cm-1": 288, "symmetry": "E", "area_percent_of_strongest": 3, "kinetic_energy_and_motion": "Li 51%, O 46%"}, {"frequency_cm-1": 295, "symmetry": "A", "area_percent_of_strongest": "<1", "kinetic_energy_and_motion": "O 78%"}, {"frequency_cm-1": 331, "symmetry": "A", "area_percent_of_strongest": 1, "kinetic_energy_and_motion": "O 65%, Li 35%"}, {"frequency_cm-1": 337, "symmetry": "E", "area_percent_of_strongest": 2, "kinetic_energy_and_motion": "Li 59%, O 39%; stretches Li–O"}, {"frequency_cm-1": 356, "symmetry": "A", "area_percent_of_strongest": 3, "kinetic_energy_and_motion": "O 85%"}, {"frequency_cm-1": 383, "symmetry": "A", "area_percent_of_strongest": 3, "kinetic_energy_and_motion": "Li 80%, O 18%; stretches Li–O"}, {"frequency_cm-1": 388, "symmetry": "E", "area_percent_of_strongest": 9, "kinetic_energy_and_motion": "Li 71%, O 27%"}, {"frequency_cm-1": 433, "symmetry": "E", "area_percent_of_strongest": 12, "kinetic_energy_and_motion": "Li 59%, O 41%; stretches Li–O"}, {"frequency_cm-1": 434, "symmetry": "A", "area_percent_of_strongest": 5, "kinetic_energy_and_motion": "Li 81%, O 18%; stretches Li–O"}, {"frequency_cm-1": 447, "symmetry": "A", "area_percent_of_strongest": 3, "kinetic_energy_and_motion": "Li 55%, O 44%; stretches Li–O"}, {"frequency_cm-1": 455, "symmetry": "E", "area_percent_of_strongest": 36, "kinetic_energy_and_motion": "O 72%, Li 28%"}, {"frequency_cm-1": 485, "symmetry": "A", "area_percent_of_strongest": 6, "kinetic_energy_and_motion": "Li 68%, O 30%"}, {"frequency_cm-1": 486, "symmetry": "E", "area_percent_of_strongest": 12, "kinetic_energy_and_motion": "Li 67%, O 33%; stretches Li–O"}, {"frequency_cm-1": 526, "symmetry": "A", "area_percent_of_strongest": 10, "kinetic_energy_and_motion": "Li 80%, O 20%"}, {"frequency_cm-1": 537, "symmetry": "E", "area_percent_of_strongest": 7, "kinetic_energy_and_motion": "O 77%, Li 23%"}, {"frequency_cm-1": 550, "symmetry": "A", "area_percent_of_strongest": 2, "kinetic_energy_and_motion": "O 71%, Li 29%; stretches Ta–O and Li–O"}, {"frequency_cm-1": 575, "symmetry": "E", "area_percent_of_strongest": 38, "kinetic_energy_and_motion": "Li 64%, O 36%"}, {"frequency_cm-1": 591, "symmetry": "A", "area_percent_of_strongest": 10, "kinetic_energy_and_motion": "Li 90%"}, {"frequency_cm-1": 604, "symmetry": "E", "area_percent_of_strongest": 4, "kinetic_energy_and_motion": "Li 56%, O 40%"}, {"frequency_cm-1": 622, "symmetry": "A", "area_percent_of_strongest": 2, "kinetic_energy_and_motion": "Li 82%, O 16%; stretches Li–O"}, {"frequency_cm-1": 647, "symmetry": "E", "area_percent_of_strongest": 21, "kinetic_energy_and_motion": "Li 78%, O 22%; stretches Li–O"}, {"frequency_cm-1": 757, "symmetry": "A", "area_percent_of_strongest": 100, "kinetic_energy_and_motion": "O 95%; stretches Ta–O"}], "optical_modes_by_where_symmetry_allows_them": {"Raman and infrared": "13A + 13E"}, "mean_electronic_permittivity": 3.24}, "ground_state": {"method": "r²SCAN", "program": "dft", "energy_above_hull_meV_per_atom": 35, "magnetic_order": "none"}, "notes_on_the_results": {"notes": ["In the vibration at 757 cm⁻¹, with the largest move of an atom taken as 0.1 Å, the first-order changes of length include −0.03 to +0.13 Å for Li–O (1.86 to 2.07 Å long, and changing most at 1.86) and −0.10 to −0.07 Å for Ta–O (1.98 to 2.03 Å long, and changing most at 1.98).", "Polar modes are given at their transverse frequencies, with only the Raman area that is scattered within about 15 cm⁻¹ of those. Their longitudinal and oblique waves scatter at other frequencies, up to 798 cm⁻¹, and are left out of the lines, the total and the shares.", "A separate calculation of its harmonic spectrum, by frozen waves, found no imaginary mode at its own wavevectors."]}, "run_times": {"this_property": ["r²SCAN DFPT Γ-point phonons, permittivity and Born charges with their ground state (14 atoms, 4×4×4 k-mesh, further k-points of its own for the field's response): 13 s on 16 vCPUs (AMD EPYC).", "r²SCAN DFPT Raman tensors and χ⁽²⁾ with their ground state (14 atoms, 3×3×3 k-mesh, 5×5×5 k-mesh for the density and further k-points of its own for the field's response): 28 s on 16 vCPUs (AMD EPYC).", "Together these used 11 vCPU-minutes."]}}